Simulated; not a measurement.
{"formula": "P2TeS8", "space_group": "C2/m", "property": "band gap under pressure", "method": {"name": "r²SCAN+rVV10, from cells of slightly less and more volume with the shape and atoms relaxed, at 0 K", "program": "our DFT code", "known_error": "In our tests of r²SCAN on nine mostly stiff crystals without moments, the gap's dE/d ln V was on average 1.0 eV from the measured one and its dE/dP 7 meV per GPa, though a soft crystal's error per GPa can be many times that."}, "notes": ["Its molecules, chains or layers are only weakly bound to one another, so the modulus, and any slope per GPa, is rough.", "The slopes leave out spin–orbit coupling, which can change them.", "The remaining notes are on the crystal's structure and ground state.", "Without spin–orbit coupling, a narrow gap in r²SCAN+rVV10 of a compound of Sb, Te, Hg or Tl can be too wide as well as too narrow."], "caution": "Some of these results are doubtful; see the notes after them.", "structure": {"cell": {"a": 9.476, "b": 10.61, "c": 6.065, "beta": 108.35}, "sites": [["P", "4i", 0.2344, 0, 0.6961], ["Te", "2a", 0, 0, 0], ["S", "4i", 0.2465, 0, 0.3669], ["S", "4i", 0.4704, 0, 0.8163], ["S", "8j", 0.1445, 0.1547, 0.7939]], "relaxed_in": "r²SCAN+rVV10", "starting_structure": "a calculated one from the Alexandria database"}, "values": {"gap_slope_with_pressure_meV_per_GPa": -83.7, "gap_slope_with_log_volume_eV": 0.64, "least_direct_gap_slope_with_log_volume_eV": 0.23, "hydrostatic_bulk_modulus_GPa": 7.7}, "ground_state": {"method": "r²SCAN+rVV10", "program": "our DFT code", "energy_above_hull_meV_per_atom": 87, "band_gap_eV": 1.04, "band_gap_with_spin_orbit_eV": 0.99, "magnetic_order": "none"}, "repeats": [{"of": "a calculation under pressure", "report": ["This is VASP's calculation of the response to pressure, in r²SCAN+rVV10, after the crystal was relaxed again.", "Under pressure: with 2% less and more volume (steps of 0.02 in ln V), and the shape and atoms relaxed, the pressure changes by +0.17 and −0.15 GPa, which is a bulk modulus of 8.0 GPa.", "The r²SCAN+rVV10 gap changes by −15 meV when squeezed and by +11 meV when stretched, so dE/d ln V is 0.67 eV and dE/dP is −83.0 meV per GPa.", "The least direct gap changes by −3 meV when squeezed and by +5 meV when stretched, so its dE/d ln V is 0.20 eV and its dE/dP is −25.6 meV per GPa.", "To allow for noise, this repeat takes a kink 1.5 times as large as a first run would. It may leave a strained cell's shape less fully relaxed, and doesn't refine its search for the band edges."], "run_times": {"this_calculation": ["The learned potential PET-OMat, finite-difference Hessian to precondition DFT's relaxation, 4 runs (11 atoms): 6 to 10 s each on 4 vCPUs (AMD EPYC), summing to 30 s."]}}], "notes_on_the_results": {"notes": ["With 2% less and more volume (steps of 0.02 in ln V), and the shape and atoms relaxed, the pressure changes by +0.18 and −0.13 GPa, which is a bulk modulus of 7.7 GPa. Each 1% of volume changes a by 0.06%, b by 0.90% and c by 0.06%, and the angles too.", "The r²SCAN+rVV10 gap changes by −14 meV when squeezed and by +12 meV when stretched, so dE/d ln V is 0.64 eV and dE/dP is −83.7 meV per GPa.", "The least direct gap changes by −3 meV when squeezed and by +6 meV when stretched, so its dE/d ln V is 0.23 eV and its dE/dP is −30.1 meV per GPa. The two sides differ, so that slope is rough.", "A small strain leads to a lower energy, so the structure may be unstable, and these results are for it with its symmetry kept.", "A slope of under 1 eV in the volume is within the method's error, so even its sign is unsure."]}, "run_times": {"this_property": ["Our DFT code, r²SCAN+rVV10 relaxation in a fixed cell, 7 runs (11 atoms, 144 k-points): from 11 s (2 steps) to 19 s (7 steps) on 16 vCPUs (AMD EPYC), summing to 1.8 min.", "Our DFT code, r²SCAN+rVV10 single point with band energies, 3 runs (11 atoms, 36 k-points, bands at 50 k-points): 6 to 8 s each on 16 vCPUs (AMD EPYC), summing to 20 s.", "Together these used 34 vCPU-minutes."]}}